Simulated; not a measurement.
{"formula": "AgTeS2O8", "space_group": "C2/m", "property": "a calculation that gave no result", "of": {"calculation": "magnetocrystalline anisotropy", "settings": {"functional": "r2SCAN", "self-consistent": false}}, "method": {"name": "magnetocrystalline anisotropy, for the crystal as relaxed in r²SCAN+rVV10", "program": "dft"}, "notes": ["The remaining notes are on the crystal's structure and ground state.", "With spin–orbit coupling a gap in r²SCAN+rVV10 is usually too narrow, so it needn't be nearer the real one than the gap without.", "r²SCAN+rVV10 can choose the wrong magnetic order, or give one to a crystal that really has none."], "caution": "The crystal's structure or ground state is in some doubt; see the notes after the results.", "structure": {"cell": {"a": 8.464, "b": 5.215, "c": 7.632, "beta": 100.72}, "sites": [["Ag", "2a", 0, 0, 0], ["Te", "2c", 0, 0, 0.5], ["S", "4i", 0.3903, 0, 0.2511], ["O", "4i", 0.2988, 0, 0.0719], ["O", "4i", 0.3021, 0, 0.3973], ["O", "8j", -0.0022, 0.2659, 0.7261]], "relaxed_in": "r²SCAN+rVV10", "starting_structure": "a calculated one from the Alexandria database"}, "ground_state": {"method": "r²SCAN+rVV10", "program": "dft", "energy_above_hull_meV_per_atom": 104, "magnetic_order": "antiferromagnetic"}, "notes_on_the_results": {"notes": ["The anisotropy is not settled, since second variation couldn't be solved, and self-consistent runs alone aren't made for an order of so low a symmetry. The finest k-mesh has 32 points, with a smearing of 0.05 eV.", "The remaining notes are on the crystal's structure and ground state.", "The crystal's relaxation moved far from the starting structure.", "The crystal's strongest bonds, judged by their lengths, formed layers before its relaxation, and now form a three-dimensional network.", "Where a spin is spread over several atoms, as here, the gap in r²SCAN+rVV10 was typically about half of HSE06's in our tests."]}, "run_times": {"this_calculation": ["r²SCAN single point with force-theorem magnetic anisotropy, stopped by an error (24 atoms, 32 k-points, spin-polarised): 34 s on 16 vCPUs (AMD EPYC).", "r²SCAN single point (24 atoms, 32 k-points, spin-polarised): 10 s on 16 vCPUs (AMD EPYC).", "pymatgen, Ewald sums of magnetic dipoles: 1 s on 4 vCPUs (AMD EPYC).", "Together these used 12 vCPU-minutes."]}}